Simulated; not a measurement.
{"formula": "CsFe(HPO4)F2", "space_group": "C222_1", "property": "band gap", "method": {"name": "HSE06, without phonons or spin–orbit coupling", "program": "dft", "known_error": "In our tests on 44 magnetic insulators of 3d metals, HSE06 missed the measured gap, mostly an edge of absorption, by 0.7 eV on average, and was usually too wide."}, "notes": ["Whether the gap is direct is judged in the zone of the magnetic cell, which is twice as large as the crystal's primitive cell and folds its bands.", "Excitations within a partly filled d shell can absorb light far below this gap.", "The remaining notes are on the crystal's structure and ground state.", "r²SCAN+U can choose the wrong magnetic order, or give one to a crystal that really has none."], "structure": {"cell": {"a": 9.799, "b": 11.77, "c": 9.921}, "sites": [["Cs", "4a", 0.2307, 0, 0], ["Cs", "4b", 0, 0.2643, 0.25], ["Fe", "8c", 0.127, 0.3645, 0.8837], ["H", "8c", 0.1236, 0.0286, 0.6296], ["P", "8c", 0.1388, 0.2107, 0.6106], ["O", "8c", 0.044, 0.2976, 0.5456], ["O", "8c", 0.0662, 0.0923, 0.5948], ["O", "8c", 0.1646, 0.2353, 0.7597], ["O", "8c", 0.2255, 0.291, 0.0342], ["F", "4a", 0.5939, 0, 0], ["F", "4b", 0, 0.5592, 0.25], ["F", "8c", 0.2171, 0.0603, 0.3047]], "relaxed_in": "r²SCAN+U (U = 2.5 eV on Fe)", "starting_structure": "a calculated one from the Materials Cloud three-dimensional crystals database, as copied in the data set Massive Atomic Diversity"}, "values": {"band_gap_eV": 4.34, "gap_type": "direct", "least_direct_gap_eV": 4.34, "sizes_of_the_largest_moments_within_atomic_spheres_μB": {"Fe": 4.09}}, "ground_state": {"method": "r²SCAN+U", "program": "dft", "energy_above_hull_meV_per_atom": 0, "band_gap_eV": 3.15, "magnetic_order": "antiferromagnetic"}, "run_times": {"this_property": ["HSE06 single point with band energies (80 atoms, 4 k-points, bands at 5 k-points, spin-polarised): 2.6 min on 32 vCPUs (AMD EPYC)."]}}